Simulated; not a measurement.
{"formula": "ZnIn2Sn", "space_group": "P4/mmm", "property": "band gap", "method": {"name": "HSE06, without phonons or spin–orbit coupling", "program": "dft", "known_error": "In our tests HSE06 closed several narrow gaps, of up to 0.3 eV, and an optical one of 0.75 eV. A zero can also be false where the real crystal has a lower symmetry."}, "notes": ["The remaining notes are on the crystal's structure and ground state.", "r²SCAN puts grey tin, the reference for Sn, about 0.1 eV per atom too far below white tin, the metal (against the real difference in Mehl et al., arXiv:2010.07168). So a metal's formation energy can be about 0.1 eV too high for each Sn atom, as our fit to measured intermetallics also finds, with a wide scatter. That changes its energy above the hull only where elemental Sn is a competing phase."], "values": {"band_gap_eV": 0.0, "band_gap_with_spin_orbit_eV": null}, "structure": {"cell": {"a": 4.322, "c": 5.105}, "sites": [["Zn", "1a", 0, 0, 0], ["In", "2e", 0, 0.5, 0.5], ["Sn", "1c", 0.5, 0.5, 0]], "relaxed_in": "r²SCAN", "starting_structure": "a calculated one from the Alexandria database"}, "ground_state": {"method": "r²SCAN", "program": "dft", "energy_above_hull_meV_per_atom": 162, "band_gap_eV": 0.0, "band_gap_with_spin_orbit_eV": 0.0, "magnetic_order": "none"}, "notes_on_the_results": {"notes": ["HSE06 with spin–orbit coupling wasn't run, since so plain a metal would have no gap with it either."]}, "run_times": {"this_property": ["HSE06 single point with band energies (4 atoms, 216 k-points, bands at 6 k-points): 12 s on 16 vCPUs (Intel Xeon)."]}}